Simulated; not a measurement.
{"formula": "SrY2S4", "space_group": "Pnma", "property": "dielectric response", "method": {"name": "r²SCAN perturbation theory, at 0 K", "program": "dft", "known_error": "In our tests against measurements, in r²SCAN, electronic permittivities of main-group and closed-shell compounds were typically 4% too high (65 crystals), and static ones under 20 were 4% off (85, mostly measured at room temperature)."}, "notes": ["The indices and the reflectance, at normal incidence, hold well below the gap and above the vibrations, and the polarisability is by Clausius and Mossotti's relation. A single permittivity is a mean over directions, and the single index and the reflectance follow from the mean electronic permittivity. The principal indices are listed lowest first, and the birefringence is their spread.", "Tensors have x along a and y in the plane of a and b, and a Born tensor is that of the atom at its site's listed position, with a row for each direction of the field. An element's sites are numbered in the structure's order.", "The listed frequencies are harmonic, at Γ and transverse, with each degenerate set given once. Stability away from Γ wasn't calculated.", "The remaining notes are on the crystal's structure and ground state.", "The gap in r²SCAN is typically 20 to 30% too narrow, by our tests."], "caution": "Some of these results are doubtful; see the notes after them.", "values": {"static_permittivity": 15.6, "electronic_permittivity": 5.44, "ionic_permittivity": 10.1, "refractive_index": 2.33, "principal_refractive_indices": [2.29, 2.348, 2.36], "birefringence": 0.07, "reflectance_below_the_gap": 0.16, "electronic_polarisability_Å3_per_formula_unit": 24.6, "static_permittivity_tensor": [[17.0, 0, 0], [0, 15.2, 0], [0, 0, 14.5]], "electronic_permittivity_tensor": [[5.25, 0, 0], [0, 5.57, 0], [0, 0, 5.51]], "born_charges_e": [{"site": "Sr", "mean": 2.6, "tensor": [[2.8, 0, 0.01], [0, 2.39, 0], [0.11, 0, 2.61]]}, {"site": "Y1", "mean": 3.83, "tensor": [[3.25, 0, -0.19], [0, 4.06, 0], [-0.06, 0, 4.17]]}, {"site": "Y2", "mean": 3.74, "tensor": [[3.36, 0, -0.39], [0, 4.26, 0], [-0.27, 0, 3.59]]}, {"site": "S1", "mean": -2.49, "tensor": [[-2.29, 0, -0.08], [0, -2.73, 0], [0.06, 0, -2.46]]}, {"site": "S2", "mean": -2.56, "tensor": [[-2.91, 0, -0.08], [0, -2.72, 0], [-0.11, 0, -2.04]]}, {"site": "S3", "mean": -2.52, "tensor": [[-2.24, 0, 0.08], [0, -2.73, 0], [-0.03, 0, -2.59]]}, {"site": "S4", "mean": -2.6, "tensor": [[-1.98, 0, 0.49], [0, -2.53, 0], [0.59, 0, -3.28]]}], "infrared_active_frequencies_cm-1": [49, 61, 72, 75, 87, 96, 107, 116, 124, 129, 141, 144, 151, 158, 198, 200, 200, 201, 209, 215, 220, 237, 240, 246, 250, 260, 288, 290, 300, 317, 331, 338], "permittivity_that_each_adds": [0.77, 0.03, 0.15, 0.02, 0.02, 0.02, 1.13, 0.27, 0.26, 0.26, 0.17, 0.14, 0.03, 0.01, 0.01, 3.03, 0.01, 1.34, 0.0, 0.95, 0.01, 0.19, 0.11, 0.76, 0.02, 0.3, 0.01, 0.0, 0.0, 0.0, 0.01, 0.08], "other_optical_frequencies_cm-1": [49, 59, 64, 67, 75, 80, 82, 85, 87, 89, 90, 96, 96, 98, 103, 122, 130, 138, 146, 156, 165, 171, 177, 196, 201, 204, 206, 211, 213, 214, 214, 218, 218, 221, 225, 227, 233, 233, 239, 239, 241, 257, 261, 266, 285, 293, 308, 343, 353], "highest_polar_longitudinal_frequency_cm-1": 364}, "structure": {"cell": {"a": 12.039, "b": 3.992, "c": 14.347}, "sites": [["Sr", "4c", 0.2419, 0.25, 0.162], ["Y", "4c", 0.0666, 0.25, 0.3894], ["Y", "4c", 0.0817, 0.25, 0.8994], ["S", "4c", 0.0866, 0.25, 0.578], ["S", "4c", 0.2933, 0.25, 0.8257], ["S", "4c", 0.3707, 0.25, 0.5275], ["S", "4c", 0.4763, 0.25, 0.2842]], "relaxed_in": "r²SCAN", "starting_structure": "a calculated one from the Materials Project"}, "ground_state": {"method": "r²SCAN", "program": "dft", "energy_above_hull_meV_per_atom": 0, "magnetic_order": "none"}, "notes_on_the_results": {"notes": ["The k-mesh may be coarse for the vibrations. It wasn't refined further, since a small error in their forces would change the static permittivity by under 4%.", "Of the 10.1 that the ions add to the mean permittivity, 3.03 comes from the vibration at 200 cm⁻¹ (kinetic energy 68% S and 28% Y), 1.34 from that at 201 cm⁻¹ (66% S and 34% Y) and 1.13 from that at 107 cm⁻¹ (56% Sr, 23% Y and 21% S). The lowest vibration that adds 0.1 or more is at 49 cm⁻¹ (49% Y, 39% S and 12% Sr), and adds 0.77. The polar vibrations' mean frequency, weighted by what each adds and taken over inverse squares, is 121 cm⁻¹.", "The lowest optical vibration's kinetic energy is 49% Y, 39% S and 12% Sr, and the highest one's 86% S and 12% Y.", "The structure's symmetry forbids piezoelectricity."]}, "run_times": {"this_property": ["r²SCAN DFPT Γ-point phonons, permittivity and Born charges with their ground state (28 atoms, 24 k-points, further k-points of its own for the field's response): 2.8 min on 16 vCPUs (AMD EPYC)."]}}